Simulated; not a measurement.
{"formula": "C4H4MnN8O2", "space_group": "P2_1/c", "property": "dielectric response", "method": {"name": "r²SCAN+rVV10 finite displacements for the vibrations and the Born charges, by forces and Berry phases, and HSE06 perturbation theory for the electronic permittivity, at 0 K, in its magnetic order", "program": "dft", "known_error": "In our tests of this method on magnetic insulators in which HSE06 gave a value, most of them with a U, the electronic permittivity was typically 5% from the measured one (12 crystals, whose mean errors reached 10%), and the static one typically 7% (15, many measured at room temperature, whose mean errors reached 21%), but no tested crystal was molecular or hydrogen-bonded."}, "notes": ["Perturbation theory here doesn't take r²SCAN with spin, so the electronic permittivity is HSE06's, on the same structure.", "Harmonic stretches of bonds to H lie several per cent above the real ones.", "Any group that turns in the real crystal, and would add to the static permittivity, is held here in one orientation.", "The indices and the reflectance, at normal incidence, hold well below the gap and above the vibrations, and the polarisability is by Clausius and Mossotti's relation. A single permittivity is a mean over directions, and the single index and the reflectance follow from the mean electronic permittivity. The principal indices are listed lowest first, and the birefringence is their spread.", "Tensors have x along a and y in the plane of a and b, and a Born tensor is that of the atom at its site's listed position, with a row for each direction of the field. An element's sites are numbered in the structure's order.", "The listed frequencies are harmonic, at Γ and transverse, with each degenerate set given once. Stability away from Γ wasn't calculated.", "The remaining notes are on the crystal's structure and ground state.", "r²SCAN makes azides too stable beside N₂. So an azide can seem stable though the real one would release energy by giving off N₂.", "Without a U, the gap in r²SCAN+rVV10 of a compound with moments on an open d shell can be several times too narrow.", "r²SCAN+rVV10 can choose the wrong magnetic order, or give one to a crystal that really has none."], "caution": "Some of these results are doubtful; see the notes after them.", "values": {"static_permittivity": 5.89, "electronic_permittivity": 3.63, "ionic_permittivity": 2.26, "refractive_index": 1.91, "principal_refractive_indices": [1.588, 1.946, 2.143], "birefringence": 0.555, "reflectance_below_the_gap": 0.097, "electronic_polarisability_Å3_per_formula_unit": 22.1, "static_permittivity_tensor": [[4.64, 0, 1.5], [0, 6.26, 0], [1.5, 0, 6.77]], "electronic_permittivity_tensor": [[2.99, 0, 0.87], [0, 3.79, 0], [0.87, 0, 4.12]], "born_charges_e": [{"site": "Mn", "mean": 2.82, "tensor": [[2.16, 0.43, 0.45], [-0.68, 3.39, -0.54], [0.42, 0.35, 2.92]]}, {"site": "C1", "mean": -0.02, "tensor": [[0.34, -0.18, -0.18], [-0.19, 0.13, -0.18], [0.24, -0.25, -0.55]]}, {"site": "C2", "mean": 0.02, "tensor": [[-0.03, 0.5, -0.05], [0.26, -0.16, 0.2], [-0.18, 0.41, 0.27]]}, {"site": "O", "mean": -1.63, "tensor": [[-1.12, 0.31, -1.17], [0.16, -0.94, 0.58], [-0.9, 0.83, -2.83]]}, {"site": "N1", "mean": -1.43, "tensor": [[-0.79, -0.46, -0.19], [-0.9, -2.61, -0.73], [-0.41, -0.87, -0.9]]}, {"site": "N2", "mean": 1.3, "tensor": [[0.36, 1.06, 0.29], [1.64, 3.4, 0.75], [0.72, 1.25, 0.14]]}, {"site": "N3", "mean": -1.28, "tensor": [[-0.66, 0.52, -0.13], [0.55, -2.48, 0.59], [-0.23, 0.85, -0.69]]}, {"site": "N4", "mean": 1.1, "tensor": [[0.4, -0.72, 1.23], [-0.26, 0.44, -0.49], [0.7, -1.09, 2.47]]}, {"site": "H1", "mean": 0.25, "tensor": [[0.22, -0.04, 0], [-0.03, 0.32, 0.12], [-0.01, 0.09, 0.22]]}, {"site": "H2", "mean": 0.27, "tensor": [[0.21, 0.02, -0.03], [0.05, 0.2, 0.01], [-0.15, 0.05, 0.41]]}], "infrared_active_frequencies_cm-1": [42, 60, 101, 103, 111, 121, 125, 128, 138, 164, 164, 173, 193, 215, 220, 270, 271, 307, 320, 331, 335, 424, 424, 439, 440, 522, 525, 614, 621, 631, 637, 819, 820, 847, 852, 952, 952, 1069, 1072, 1104, 1115, 1265, 1268, 1286, 1287, 1370, 1371, 1473, 1481, 1523, 1523, 2110, 2142, 3211, 3211, 3243, 3243], "permittivity_that_each_adds": [0.0, 0.0, 0.18, 0.0, 0.0, 0.05, 0.01, 0.13, 0.0, 0.01, 0.37, 0.33, 0.05, 0.01, 0.06, 0.07, 0.18, 0.22, 0.07, 0.04, 0.09, 0.03, 0.01, 0.01, 0.0, 0.0, 0.01, 0.0, 0.0, 0.0, 0.0, 0.01, 0.08, 0.01, 0.01, 0.0, 0.0, 0.0, 0.01, 0.0, 0.0, 0.0, 0.06, 0.0, 0.0, 0.0, 0.0, 0.04, 0.0, 0.0, 0.0, 0.02, 0.07, 0.0, 0.0, 0.0, 0.0], "other_optical_frequencies_cm-1": [67, 76, 92, 101, 112, 130, 132, 149, 169, 176, 191, 199, 219, 228, 284, 309, 407, 413, 508, 509, 517, 528, 614, 620, 630, 637, 696, 698, 702, 705, 824, 825, 890, 893, 943, 943, 1189, 1201, 1294, 1305, 1330, 1337, 1369, 1372, 1515, 1515, 1669, 1676, 2097, 2197, 3210, 3211, 3244, 3246], "highest_polar_longitudinal_frequency_cm-1": 3245}, "structure": {"cell": {"a": 6.268, "b": 9.947, "c": 6.425, "beta": 99.32}, "sites": [["Mn", "2a", 0, 0, 0], ["C", "4e", 0.372, 0.1101, 0.495], ["C", "4e", 0.4761, 0.0618, 0.6832], ["O", "4e", 0.2935, 0.0936, 0.1333], ["N", "4e", 0.0165, 0.6409, 0.7519], ["N", "4e", 0.097, 0.7463, 0.7926], ["N", "4e", 0.1748, 0.6482, 0.3376], ["N", "4e", 0.3961, 0.0484, 0.3125], ["H", "4e", 0.2685, 0.1973, 0.4837], ["H", "4e", 0.4606, 0.1047, 0.8346]], "relaxed_in": "r²SCAN+rVV10", "starting_structure": "a measured one from the Crystallography Open Database"}, "ground_state": {"method": "r²SCAN+rVV10", "program": "dft", "energy_above_hull_meV_per_atom": 520, "magnetic_order": "antiferromagnetic"}, "notes_on_the_results": {"notes": ["Of the 2.26 that the ions add to the mean permittivity, 0.37 comes from the vibration at 164 cm⁻¹ (kinetic energy 70% N and 16% Mn), 0.33 from that at 173 cm⁻¹ (63% N and 30% Mn) and 0.22 from that at 307 cm⁻¹ (65% N and 34% Mn). The lowest vibration that adds 0.1 or more is at 101 cm⁻¹ (66% N, 18% C and 12% O), and adds 0.18. The polar vibrations' mean frequency, weighted by what each adds and taken over inverse squares, is 185 cm⁻¹.", "The lowest optical vibration's kinetic energy is 41% N, 21% Mn, 21% C and 15% O, and the highest one's 91% H.", "Where the gap without exact exchange is narrow or closed, as it is here, HSE06's electronic permittivity can be far off.", "The structure's symmetry forbids piezoelectricity.", "For comparison, the crystal was relaxed again and calculated wholly in PBEsol, with a U of 3.9 eV on Mn, without dispersion forces. Its volume there is 21.7% larger. Its gap on the k-mesh is then 1.48 eV. That gives a mean electronic permittivity of 3.16 and a static one of 5.45, with the lowest vibration at 29 cm⁻¹. That relaxation, and any run in PBEsol with phonons or Berry phases, count in this record's times, but not in its values."]}, "run_times": {"this_property": ["r²SCAN+rVV10 finite-difference Γ-point phonons with their ground state (76 atoms, 36 k-points, spin-polarised): 58 min on 16 vCPUs (AMD EPYC).", "r²SCAN+rVV10 single point with Berry-phase polarisation, 58 runs (76 atoms, 72 k-points, spin-polarised): 60 s to 6.0 min each on 16 vCPUs, summing to 2.2 h.", "HSE06 single point (76 atoms, 12 k-points, spin-polarised): 83 s on 16 vCPUs (AMD EPYC).", "HSE06 DFPT permittivity and Born charges with their ground state (76 atoms, 12 k-points, further k-points of its own for the field's response, spin-polarised): 31 min on 32 vCPUs (Intel Xeon).", "PBEsol+U single point, 2 runs (76 atoms, spin-polarised): 15 s (16 k-points) and 25 s (54 k-points) on 16 vCPUs (AMD EPYC).", "PBEsol+U relaxation, 2 runs (76 atoms, 16 k-points, spin-polarised): 20 s (2 steps) and 2.6 min (17 steps) on 16 vCPUs.", "PBEsol+U single point with band energies, 2 runs (76 atoms, 54 k-points, spin-polarised): 44 s (bands at 25 k-points) and 50 s (bands at 35 k-points) on 16 vCPUs (AMD EPYC).", "PBEsol+U DFPT Γ-point phonons, permittivity and Born charges with their ground state (76 atoms, 16 k-points, further k-points of its own for the field's response, spin-polarised): 14 min on 16 vCPUs (AMD EPYC).", "Together these used 73 vCPU-hours."]}}